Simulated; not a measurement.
{"formula": "RuSiON5H12F7", "space_group": "Pc", "property": "relaxed structure and formation energy", "method": {"name": "r²SCAN+rVV10", "program": "dft", "known_error": "On molecular and organic crystals with hydrogen in our tests, none with a Hubbard U, it put 14 formation energies 0.1 eV per atom below their measured enthalpies, and made volumes 5% too small, on average. Its competing phases and elements may have used any of our builds. Put on one zero, their energies agreed within 0.13 meV per atom in nine of ten, but about one magnetic run in fifty ended in another state."}, "notes": ["The hull is built from a list of measured and predicted phases of these elements, in the same method. Most of those were relaxed by a learned potential and then loosely by DFT, which in a few left the potential's cell as it was.", "In our tests the cohesive energies of 22 transition metals missed by 0.4 eV per atom on average, and a compound carries its elements' errors in proportion.", "The formation energy leaves out zero-point energy, which matters with so much hydrogen, and in our tests those of compounds rich in N–H bonds lay 0.06 to 0.19 eV per atom below their measured enthalpies.", "The cohesive energy is relative to free atoms, and not to free molecules.", "A label such as N1 counts that element's sites, in the structure's order.", "Our list of phases has no other structure of this formula, so none was compared.", "In a crystal of molecules, the gap in r²SCAN+rVV10 was typically 35 to 45% narrower than by G₀W₀ in our tests."], "structure": {"cell": {"a": 6.684, "b": 7.373, "c": 10.264, "beta": 111.35}, "sites": [["Ru", "2a", 0.0013, 0.1696, -0.0022], ["Si", "2a", 0.4761, 0.3389, 0.4868], ["O", "2a", 0.156, 0.2309, 0.7758], ["N", "2a", 0.022, 0.4371, 0.071], ["N", "2a", 0.0866, 0.2119, 0.8619], ["N", "2a", 0.3212, 0.1294, 0.1361], ["N", "2a", 0.6716, 0.2034, 0.8859], ["N", "2a", 0.9586, 0.1087, 0.4516], ["H", "2a", 0.0358, 0.4295, 0.1732], ["H", "2a", 0.0986, 0.1789, 0.4964], ["H", "2a", 0.1536, 0.5061, 0.0699], ["H", "2a", 0.3227, 0.1123, 0.2352], ["H", "2a", 0.3883, 0.0185, 0.1088], ["H", "2a", 0.4155, 0.2393, 0.1384], ["H", "2a", 0.5927, 0.087, 0.8918], ["H", "2a", 0.6102, 0.3038, 0.9291], ["H", "2a", 0.6364, 0.2362, 0.7834], ["H", "2a", 0.8517, 0.1579, 0.493], ["H", "2a", 0.8893, 0.5123, 0.0178], ["H", "2a", 0.9049, 0.1359, 0.3469], ["F", "2a", 0.2314, 0.3829, 0.3663], ["F", "2a", 0.3581, 0.2868, 0.6037], ["F", "2a", 0.4467, 0.1141, 0.4357], ["F", "2a", 0.5006, 0.4419, 0.0403], ["F", "2a", 0.5978, 0.385, 0.3736], ["F", "2a", 0.7169, 0.2874, 0.6112], ["F", "2a", 0.9157, 0.1123, 0.1542]], "relaxed_in": "r²SCAN+rVV10", "before_relaxation": {"source": "a measured one from the Crystallography Open Database", "space_group": "Pc", "cell": {"a": 6.704, "b": 7.426, "c": 10.333, "beta": 110.76}, "sites": [["Ru", "2a", 0, 0.172, 0], ["Si", "2a", 0.4755, 0.3342, 0.4891], ["O", "2a", 0.1518, 0.242, 0.7787], ["N", "2a", 0.0293, 0.4338, 0.0791], ["N", "2a", 0.0856, 0.2186, 0.8653], ["N", "2a", 0.3152, 0.1287, 0.1332], ["N", "2a", 0.6763, 0.2105, 0.8891], ["N", "2a", 0.9548, 0.1005, 0.4463], ["H", "2a", 0.0622, 0.4293, 0.1704], ["H", "2a", 0.077, 0.1596, 0.4852], ["H", "2a", 0.1315, 0.4916, 0.0596], ["H", "2a", 0.3181, 0.115, 0.2194], ["H", "2a", 0.3661, 0.0298, 0.1073], ["H", "2a", 0.3952, 0.2227, 0.1294], ["H", "2a", 0.604, 0.1127, 0.8962], ["H", "2a", 0.63, 0.305, 0.9232], ["H", "2a", 0.6568, 0.23, 0.8005], ["H", "2a", 0.8561, 0.1463, 0.476], ["H", "2a", 0.9057, 0.4918, 0.0409], ["H", "2a", 0.9125, 0.1116, 0.3547], ["F", "2a", 0.2326, 0.3735, 0.371], ["F", "2a", 0.3592, 0.2764, 0.6035], ["F", "2a", 0.4544, 0.1139, 0.437], ["F", "2a", 0.4895, 0.45, 0.0408], ["F", "2a", 0.5924, 0.3858, 0.3767], ["F", "2a", 0.7135, 0.2902, 0.6102], ["F", "2a", 0.9132, 0.1094, 0.1543]]}}, "values": {"formation_energy_eV_per_atom": -1.353, "energy_above_hull_meV_per_atom": 44, "cohesive_energy_eV_per_atom": 4.04, "band_gap_eV": 3.22, "gap_is_direct": false, "least_direct_gap_eV": 3.23, "density_g_per_cm3": 2.54, "volume_Å3_per_atom": 8.72, "magnetic_order": "none", "dimensions_of_bonding": 0, "is_polar": true, "nearest_neighbours_Å": {"N–H": 1.02, "O–N": 1.15, "Si–F": 1.68, "Ru–N": 1.72, "Ru–F": 1.94}, "neighbours": {"Ru": "5 N (1 at 1.72, 3 at 2.10 and 1 at 2.11 Å) and 1 F at 1.94 Å [RuN₅F octahedron, uneven bonds, angles 85 to 97°]", "Si": "6 F at 1.68 to 1.73 Å [SiF₆ octahedron]", "O": "1 N at 1.15 Å", "N1, N3, N4 and N5": "3 H at 1.02 Å and 1 Ru at 2.10 to 2.11 Å", "N2": "1 O at 1.15 Å and 1 Ru at 1.72 Å (O–N–Ru 175°)", "H1, H2, H3, H4, H6, H7, H8 and H10": "1 N at 1.02 Å, facing 1 F at 1.86 to 2.00 Å (N–H···F 145 to 171°)", "H5, H9, H11 and H12": "1 N at 1.02 Å, facing 1 F at 2.01 to 2.18 Å (N–H···F 144 to 166°)", "F1, F2, F3, F4, F5 and F6": "1 Si at 1.68 to 1.73 Å", "F7": "1 Ru at 1.94 Å"}, "lowest_mixture_of_other_formulas": [{"formula": "(NH4)2SiF6", "space_group": "P6_3mc", "share_of_atoms": 0.63, "formation_energy_eV_per_atom": -1.766, "structure_is_from": "the Materials Project"}, {"formula": "NH4HF2", "space_group": "Pmna", "share_of_atoms": 0.148, "formation_energy_eV_per_atom": -1.183, "structure_is_from": "the Materials Project"}, {"formula": "N2", "space_group": "P4_2/mnm", "share_of_atoms": 0.093, "formation_energy_eV_per_atom": -0.047, "structure_is_from": "the Materials Project"}, {"formula": "H2O", "space_group": "R-3", "share_of_atoms": 0.083, "formation_energy_eV_per_atom": -1.067, "structure_is_from": "the Materials Project"}, {"formula": "Ru", "share_of_atoms": 0.032}, {"formula": "RuO2", "space_group": "P4_2/mnm", "share_of_atoms": 0.014, "formation_energy_eV_per_atom": -1.236, "structure_is_from": "the Materials Project"}], "energy_above_that_mixture_meV_per_atom": 44}, "measured": ["Measured at 100 K: a = 6.704 Å, b = 7.426 Å, c = 10.333 Å and β = 110.76° (Mikhailov et al., Acta Crystallographica B, 2019; COD 2108541). The relaxed volume is 2.1% smaller. In the measured cell, the relaxed fractional coordinates put every atom but H within 0.09 Å of its measured place, and every H within 0.27 Å. A measured place of H is often rough, above all where it was found with X-rays, which hardly see H and put it too near the atom that it is bonded to.", "Measured: volume 8.91 Å³/atom (100 K, diffraction)."], "notes_on_the_results": {"notes": ["DFT reaches this structure both by itself and after a learned potential has taken the relaxation's first steps. No distortion of lower symmetry was looked for, except any that an order of spins or orbitals brings, so the crystal may be unstable against one.", "The strongest bonds, judged by their lengths, form separate RuON₅H₁₂F and SiF₆ groups, and the shortest contact between those is H–F at 1.86 Å. Between atoms other than H it is O–F at 2.62 Å.", "The formation energy is relative to hcp Ru, diamond Si, O₂ molecules, N₂ molecules, H₂ molecules and F₂ molecules.", "No moments survive from a start with parallel spins.", "The band gap is indirect, from the zone-boundary point k = (0.5, 0, 0) to Γ. The least direct gap lies at Γ. Here k is in the reciprocal axes of the conventional cell."]}, "run_times": {"relaxation_and_ground_state": ["The learned potential PET-MAD, first guess at the structure, which DFT may not use (54 atoms): 29 s on 4 vCPUs (AMD EPYC).", "r²SCAN+rVV10 single point, 2 runs (54 atoms, 24 k-points, spin-polarised): 19 to 21 s each on 16 vCPUs (AMD EPYC).", "r²SCAN+rVV10 relaxation, 4 runs (54 atoms): from 28 s (12 k-points, 7 steps) to 65 s (24 k-points, 11 steps) on 16 vCPUs, summing to 2.7 min.", "r²SCAN+rVV10 single point with band energies, 2 runs (54 atoms, 24 k-points): 29 s (bands at 76 k-points) and 29 s (bands at 25 k-points) on 16 vCPUs.", "Together these used 71 vCPU-minutes."]}}